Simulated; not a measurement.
{"formula": "Ag2InAsS4", "space_group": "P1", "property": "elastic stiffness", "method": {"name": "r²SCAN, from the stresses under strains of about 1% with the atoms relaxed, at 0 K", "program": "dft", "known_error": "In our tests of r²SCAN on semiconductors and insulators without moments, the bulk modulus was typically 6% from the measured one (167 crystals), and the shear modulus 4%, mostly too high (57)."}, "notes": ["The constants are the independent ones, in Voigt's notation, with x along a and y in the plane of a and b.", "The first three moduli are a polycrystal's, as Hill's means of Reuss's and Voigt's bounds, and they give the sound speeds and the Debye temperature. The hydrostatic bulk modulus is a single crystal's, in the limit of zero pressure. The minimum conductivity is Cahill's estimate of what vibrations alone would carry in the same solid fully disordered, at high temperature, and isn't the crystal's.", "An elastically stable crystal can still have unstable vibrations.", "The remaining notes are on the crystal's structure and ground state.", "r²SCAN puts Cu's and Ag's filled d levels too high, so such a compound's gap is typically 0.6 to 1.1 eV too narrow, and can close."], "caution": "The crystal's structure or ground state is in some doubt; see the notes after the results.", "values": {"bulk_modulus_GPa": 38.4, "shear_modulus_GPa": 14.7, "young_modulus_GPa": 39.1, "poisson_ratio": 0.33, "elastically_stable": true, "elastic_constants_GPa": {"C11": 46.3, "C12": 29.9, "C13": 24.6, "C22": 61.8, "C23": 34.0, "C33": 78.9, "C44": 18.9, "C55": 14.9, "C66": 14.5, "C14": -1.8, "C15": -0.3, "C16": 3.2, "C24": 3.4, "C25": 6.9, "C26": 3.6, "C34": -0.4, "C35": 5.6, "C36": 2.0, "C45": -4.4, "C46": -1.1, "C56": -3.4}, "density_g_per_cm3": 5.27, "hydrostatic_bulk_modulus_GPa": 36.4, "bulk_modulus_bounds_GPa": [36.4, 40.4], "shear_modulus_bounds_GPa": [13.2, 16.2], "universal_anisotropy_index": 1.3, "bulk_over_shear_modulus": 2.61, "young_moduli_along_x_y_z_GPa": [28.5, 32.3, 57.5], "linear_compressibilities_along_x_y_z_per_TPa": [14.0, 7.73, 5.74], "longitudinal_sound_speed_km_per_s": 3.32, "transverse_sound_speed_km_per_s": 1.67, "mean_sound_speed_km_per_s": 1.87, "debye_temperature_K": 202, "minimum_lattice_thermal_conductivity_W_per_m_K": 0.49}, "structure": {"cell": {"a": 4.104, "b": 6.75, "c": 6.445, "alpha": 82.16, "beta": 72.65, "gamma": 92.71}, "sites": [["Ag", "1a", 0, 0, 0], ["Ag", "1a", 0.2006, 0.7935, 0.5744], ["In", "1a", 0.501, 0.4928, 0.0589], ["As", "1a", 0.7913, 0.2636, 0.5277], ["S", "1a", 0.2399, 0.1362, 0.2927], ["S", "1a", 0.5733, 0.8304, 0.8388], ["S", "1a", 0.8697, 0.5737, 0.3101], ["S", "1a", 1.0244, 0.3683, 0.7815]], "relaxed_in": "r²SCAN", "starting_structure": "a calculated one from the Alexandria database"}, "ground_state": {"method": "r²SCAN", "program": "dft", "energy_above_hull_meV_per_atom": 67, "magnetic_order": "none"}, "notes_on_the_results": {"notes": ["The remaining notes are on the crystal's structure and ground state.", "The crystal's relaxation moved far from the starting structure."]}, "run_times": {"this_property": ["r²SCAN relaxation in a fixed cell for the elastic constants, 13 runs (8 atoms, 324 k-points): from 24 s (6 steps) to 94 s (5 steps) on 16 vCPUs, summing to 13 min.", "r²SCAN single point for the elastic constants (8 atoms, 324 k-points): 18 s on 16 vCPUs (Intel Xeon).", "Together these used 3.7 vCPU-hours."]}}